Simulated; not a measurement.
{"formula": "NiCuZn6", "space_group": "I4/mmm", "property": "optical response and colour of a metal", "method": {"name": "r²SCAN", "program": "dft", "known_error": "In our tests on 21 metals, its reflectance near 633 nm missed the measured one by 4 percentage points in the median, but by 19 to 28 in copper, TiN and AuAl₂, and in an earlier test by 38 in VN."}, "notes": ["The spectrum is that of independent particles, without local fields or spin–orbit coupling. The free electrons' damping isn't calculated, but taken as 0.1 eV. The transitions between bands are smeared by 0.1 eV, and their lifetimes, which would smooth peaks and dips, are left out.", "A reflectance is a flat surface's at normal incidence, and the colour is that of its mirror reflection in daylight. They and ε are means over polarisations. The film is free-standing and has that mean ε, and the sunlight is AM1.5G. The sphere is far smaller than the wavelength, and a value for a range is a mean over photon energy. The dip is the lowest clear local minimum from 390 to 750 nm, and its place is only rough.", "The lowest plasmon is taken as the first energy at which ε₁ rises through zero with an ε₂ under 2, or under 5 if that zero is sharp. The strongest peak of energy loss can lie far higher. Over 8 eV ε₁ often grazes zero, so the plasmon can be many eV wide, and another zero could have counted. Its energy hasn't been tested against measurement."], "structure": {"cell": {"a": 4.16, "c": 12.006}, "sites": [["Ni", "2a", 0, 0, 0], ["Cu", "2b", 0, 0, 0.5], ["Zn", "4e", 0, 0, 0.2448], ["Zn", "8g", 0, 0.5, 0.1153]], "relaxed_in": "r²SCAN", "starting_structure": "a calculated one from the Alexandria database"}, "values": {"unscreened_plasma_energy_of_free_electrons_eV": 7.72, "least_unscreened_plasma_energy_over_polarisations_eV": 6.49, "polarisation_of_plasmon_and_onset": "across c", "lowest_plasmon_eV": 12.99, "interband_onset_eV": null, "reflectance_percent": {"450 nm": 65, "550 nm": 64, "633 nm": 56, "650 nm": 56}, "permittivity_at_633_nm": {"ε1": -1.8, "ε2": 22}, "dip_in_reflectance": {"wavelength_nm": 670, "reflectance_percent": 55}, "interband_ε2": {"0.5 eV": 77, "0.75 eV": 60, "1 eV": 25, "1.25 eV": 11, "1.5 eV": 9.7, "2 eV": 22, "3 eV": 12, "5 eV": 5.9}, "plasmonic_quality_−ε1/ε2_at_633_nm": 0.08, "colour_CIELAB": {"L*": 83, "a*": -4, "b*": -2, "C*": 5}, "sunlight_absorbed_by_an_opaque_piece_percent": 27, "daylight_through_a_10_nm_film_percent": 17, "width_of_hyperbolic_range_eV": 0.0, "absorption_of_a_small_sphere_in_water_um2_per_um3": {"400 to 700 nm": 14, "700 to 1350 nm": 4.4}, "mean_interband_ε2_from_800_to_2500_nm": 34}, "ground_state": {"method": "r²SCAN", "program": "dft", "energy_above_hull_meV_per_atom": 69, "magnetic_order": "none"}, "notes_on_the_results": {"notes": ["The free electrons' plasma energy is 7.72 eV (8.3 across c and 6.5 along c). The plasmon is given for light polarised across c, where the crystal conducts best. With the transitions between bands, the lowest plasmon lies at 12.99 eV, where that polarisation's ε₁ rises through zero and ε₂, with the free electrons' part, is 1.0.", "Up to 8 eV, the mean ε₂ of the transitions between bands has local peaks of 78 at 0.5 eV, 25 at 2.2 eV and 16 at 3.6 eV. For light polarised across c, the ε₂ of the transitions between bands is already over 1 at 0.3 eV, the lowest energy that is looked at, so no onset is given. A clear window, in which it stays under 1 just above the plasmon, is looked for only where the plasmon lies under 5 eV.", "Between 0.5 and 5 eV, a small sphere of it in water absorbs with its most prominent peak at 3.24 eV, where its cross-section for each volume is 29 μm² per μm³ and ε is −2.8 + 12i for the polarisation that absorbs most. By 5 eV that cross-section has risen further, to 69. The sphere's plasmon needs ε₁ near −3.5 and a small ε₂."]}, "run_times": {"this_property": ["r²SCAN single point with independent-particle optics (8 atoms, 576 k-points, 95 bands, k·p interpolation between the k-points): 63 s on 4 vCPUs (Intel Xeon)."]}}